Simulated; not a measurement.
{"formula": "KHoZnSe3", "space_group": "Cmcm", "property": "relaxed structure and formation energy", "method": {"name": "r²SCAN+rVV10", "program": "our DFT code"}, "notes": ["A learned potential took the relaxation's first steps, and DFT finished it. No distortion of lower symmetry was looked for, except any that an order of spins or orbitals brings, so the crystal may be unstable against one.", "The hull is built from a list of measured and predicted phases of these elements, in the same method. Most of those were relaxed by a learned potential and then loosely by DFT, which in a few left the potential's cell as it was.", "A label such as Se1 counts that element's sites, in the structure's order.", "The formation energy is relative to bcc K, hcp Ho (taken without spin, though weak 5d moments would lower that metal by about 20 meV per atom in r²SCAN with 4f frozen), hcp Zn and trigonal Se.", "Our list of phases has no other structure of this formula, so none was compared.", "Ho is calculated as trivalent, with its 4f electrons held in the core, so their moment and levels are left out. Its PAW file is pslibrary's, regenerated with an added f projector that was set by agreement with VASP.", "Holding 4f in the core leaves false steps in formation energy from one lanthanide to the next. The energy above the hull mostly cancels these steps. A frozen 4f shell overstates the lanthanides' contraction. In our r²SCAN tests against measured cells, insulators' volumes were typically 2% too large with Pr or Nd and 1 to 2% too small with Dy to Tm, against 0.5% too large with Y, La or Lu.", "The gap in r²SCAN+rVV10 is usually too narrow, but the 4f levels that are left out, above all Pr's and Tb's, can really lie inside a wide gap, and make the real one narrower still."], "structure": {"cell": {"a": 4.076, "b": 14.421, "c": 10.795}, "sites": [["K", "4c", 0, 0.2534, 0.25], ["Ho", "4a", 0, 0, 0], ["Zn", "4c", 0, 0.5381, 0.25], ["Se", "4c", 0, 0.934, 0.25], ["Se", "8f", 0, 0.3709, 0.5618]], "relaxed_in": "r²SCAN+rVV10", "before_relaxation": {"source": "a calculated one from the Alexandria database", "space_group": "Cmcm", "cell": {"a": 4.123, "b": 14.985, "c": 10.944}, "sites": [["K", "4c", 0, 0.251, 0.25], ["Ho", "4a", 0, 0, 0], ["Zn", "4c", 0, 0.5351, 0.25], ["Se", "4c", 0, 0.9336, 0.25], ["Se", "8f", 0, 0.3753, 0.5627]]}}, "values": {"formation_energy_eV_per_atom": -1.63, "energy_above_hull_meV_per_atom": 16, "band_gap_eV": 2.51, "gap_is_direct": false, "least_direct_gap_eV": 2.56, "density_g_per_cm3": 5.3, "volume_Å3_per_atom": 26.43, "magnetic_order_without_4f_moments": "none", "dimensions_of_bonding": 3, "is_polar": false, "nearest_neighbours_Å": {"Zn–Se": 2.42, "Ho–Se": 2.84, "K–Se": 3.31}, "neighbours": {"K": "8 Se (2 at 3.31, 4 at 3.39 and 2 at 3.77 Å) and 2 Zn at 3.71 Å", "Ho": "6 Se (4 at 2.84 and 2 at 2.86 Å) [HoSe₆ octahedron]", "Zn": "4 Se (2 at 2.42 and 2 at 2.53 Å) [ZnSe₄ tetrahedron, angles 107 to 114°]", "Se1": "2 Zn at 2.53 Å (107° apart), 2 Ho at 2.86 Å and 2 K at 3.31 Å", "Se2": "1 Zn at 2.42 Å, 2 Ho at 2.84 Å and 3 K (2 at 3.39 and 1 at 3.77 Å)"}, "shortest_distances_of_other_pairs_Å": {"Ho–Zn": 3.43}, "lowest_mixture_of_other_formulas": [{"formula": "KHoSe2", "space_group": "R-3m", "share_of_atoms": 0.667, "formation_energy_eV_per_atom": -2.055, "structure_is_by_analogy": true}, {"formula": "ZnSe", "space_group": "F-43m", "share_of_atoms": 0.333, "formation_energy_eV_per_atom": -0.828, "structure_is_from": "the Materials Project"}], "energy_above_that_mixture_meV_per_atom": 16}, "notes_on_the_results": {"notes": ["Through its 6 Se, Ho shares edges with 2 Ho and 4 Zn, and corners with 2 Ho (Ho–Se–Ho 141°). Through its 4 Se, Zn shares edges with 4 Ho, and corners with 2 Zn (Zn–Se–Zn 107°). That count leaves out K.", "No moments survive from a start with parallel spins.", "The band gap is indirect, from Γ to the zone-boundary point k = (0, 1, 0). The least direct gap lies at Γ. Here k is in the reciprocal axes of the conventional cell."], "on_the_method": {"known_error": "On compounds with a large volume per atom in our tests, it missed measured formation enthalpies by 0.06 eV per atom and volumes by 1.7% on average. Its competing phases and elements may have used any of our builds. Put on one zero, their energies agreed within 0.13 meV per atom in nine of ten, but about one magnetic run in fifty ended in another state."}}, "run_times": {"relaxation_and_ground_state": ["The learned potential PET-OMat, first guess at the structure, which DFT may not use (12 atoms): 8 s on 4 vCPUs (Intel Xeon).", "Our DFT code, r²SCAN+rVV10 single point, 2 runs (12 atoms): 31 s (144 k-points) and 58 s (48 k-points, spin-polarised) on 4 vCPUs (Intel Xeon).", "Our DFT code, r²SCAN+rVV10 relaxation (12 atoms, 48 k-points, 6 steps): 7 s on 16 vCPUs (AMD EPYC).", "Our DFT code, r²SCAN+rVV10 single point with band energies (12 atoms, 48 k-points, bands at 52 k-points): 11 s on 16 vCPUs (Intel Xeon).", "Our DFT code, r²SCAN+rVV10 single point with band energies (12 atoms, 48 k-points, bands at 8 k-points): 22 s on 4 vCPUs (Intel Xeon).", "Together these used 13 vCPU-minutes."]}}